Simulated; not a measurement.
{"formula": "BaZn3ScGaO7", "space_group": "P6_3mc", "property": "refractive index and optical absorption", "method": {"name": "r²SCAN by independent particles, moved to HSE06's gap, without excitons, local fields, phonons or spin–orbit coupling", "program": "dft", "known_error": "In our tests on 54 crystals with direct gaps over 1.2 eV, it missed the refractive index measured below the gap by 3% on average, while Abbe numbers were about a quarter too high, and absorption near the edge was often only half the measured."}, "notes": ["The remaining notes are on the crystal's structure and ground state.", "The gap in r²SCAN is typically 20 to 30% too narrow, by our tests."], "structure": {"cell": {"a": 6.202, "c": 10.072}, "sites": [["Ba", "2b", "1/3", "2/3", 0], ["Zn", "6c", 0.1729, 0.8271, 0.3213], ["Sc", "2b", "1/3", "2/3", 0.6409], ["Ga", "2a", 0, 0, 0.0724], ["O", "2a", 0, 0, 0.2562], ["O", "6c", 0.1643, 0.8357, 0.5163], ["O", "6c", 0.4914, 0.5086, 0.7579]], "relaxed_in": "r²SCAN", "starting_structure": "a calculated one from the Materials Project"}, "values": {"refractive_index_at_long_wavelengths": 1.9, "electronic_permittivity": 3.62, "refractive_index_at_589_nm": 1.94, "birefringence_at_long_wavelengths": 0.002, "birefringence_at_589_nm": 0.002, "abbe_number": 34, "onset_of_direct_absorption_at_1_per_μm_eV": 4.18, "onset_above_band_gap_eV": 0.02, "onset_of_direct_absorption_at_10_per_μm_eV": 5.24, "direct_absorption_at_589_nm_per_μm": 0, "efficiency_of_an_ideal_solar_cell_0.5_μm_thick_by_direct_absorption_percent": 0.0}, "ground_state": {"method": "r²SCAN", "program": "dft", "energy_above_hull_meV_per_atom": 0, "magnetic_order": "none"}, "notes_on_the_results": {"notes": ["Every transition is moved up by 1.16 eV, which makes the least direct gap 4.15 eV, as in HSE06. That is also its band gap.", "The transition across r²SCAN's least direct gap, at Γ, is allowed: its Kane energy 2|p|²/m is 3.1 eV, as a mean over polarisations (4.6 across c and 0.00 along c). That is summed over the 4 transitions within about 0.03 eV of the lowest. Another strong transition lies only 0.12 eV higher, and isn't counted.", "Some polarisation reaches 1 per μm at 4.16 eV, and at 4.28 eV all of them do, a spread of 0.11 eV. By axis, it is first reached at 4.16 eV across c and 4.28 eV along c.", "Up to 11 eV, the mean ε₂, smoothed, has peaks of 4.2 at 7.2 eV, 3.6 at 8.0 eV and 3.7 at 9.9 eV.", "The onsets share the error of HSE06's gap. In our tests on crystals other than halides to which it gave 4 to 6 eV, HSE06 missed 14 measured band gaps by 0.4 eV on average, nearly always too narrow, and 28 edges of absorption by as much, either way."]}, "run_times": {"this_property": ["HSE06 single point (26 atoms, 48 k-points): 41 s on 16 vCPUs (AMD EPYC).", "r²SCAN single point with independent-particle optics, 2 runs (26 atoms, 75 k-points): 62 s (1 k-point for the optics, 60 empty bands) and 19 min (94 empty bands) on 4 vCPUs (AMD EPYC).", "Together these used 93 vCPU-minutes."]}}